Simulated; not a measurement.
{"formula": "BaWO4", "space_group": "I4_1/a", "property": "the elastic constants, and the bulk, shear and Young's moduli", "method": {"name": "small strains, starting from the crystal as relaxed in r²SCAN+D4", "program": "our DFT code", "run_in": "r²SCAN+D4", "as_run": ["Our DFT code strained the relaxed crystal, in r²SCAN+D4."], "in_general": "The cell is strained slightly along each independent direction, its atoms are relaxed, and the elastic constants are read from the stresses, in the ground state's own method and magnetic order. The moduli are Hill's means for a dense polycrystal at 0 K. They say how a perfect crystal gives at first, and nothing of when it yields or breaks. Our DFT code, VASP or ABINIT gives the forces and stresses, and our own scripts fit the constants to them. Outside our DFT code they also relax the atoms, and they correct VASP's stress for its cutoff."}, "notes": ["Our DFT code strained the relaxed crystal, in r²SCAN+D4."], "values": {"bulk_modulus_in_GPa": 65, "shear_modulus_in_GPa": 27, "Young's_modulus_in_GPa": 71}, "structure": {"origin_choice": 2, "cell": {"a": 5.626, "c": 12.627}, "sites": [["Ba", "4a", 0, 0.25, 0.125], ["W", "4b", 0, 0.25, 0.625], ["O", "16f", 0.1263, 0.0195, 0.7039]], "relaxed_in": "r²SCAN+D4", "starting_structure": "a calculated one from the Materials Project"}, "notes_on_the_results": {"notes": ["Elastic constants in GPa (atoms relaxed under strains of about 1%, x along a and y in the plane of a and b): C₁₁ = 102, C₁₂ = 60.5, C₁₃ = 45.7, C₃₃ = 87.3, C₄₄ = 29.3, C₆₆ = 37.9, C₁₆ = −11.8.", "A polycrystal, by Hill's mean: bulk modulus 65.5 GPa, shear modulus 26.8 GPa, Young's modulus 70.8 GPa, Poisson's ratio 0.32.", "A scan of these strained cells with the program dftd4 found no sharp step in D4."]}, "run_times": {"this_calculation": ["Our DFT code, r²SCAN+D4 relaxation in a fixed cell for the elastic constants, 5 runs (12 atoms, 5×5×5 k-mesh): from 8 s (3 steps) to 34 s (6 steps) on 16 vCPUs (AMD EPYC), summing to 98 s.", "dftd4, D4 dispersion coefficients under strain (12 atoms): 2 s on 4 vCPUs (AMD EPYC).", "Together these used 26 vCPU-minutes."]}}